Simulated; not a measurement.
{"series": "H replaced by F (1/2 for each (1×1) cell), on H-ended (100) faces of the class: group IV", "what_changes": "the material, and with it the slab's cell and thickness", "about": "These values are gathered from the members' own records, and the series may have further members that aren't given here. A pair of members is compared in the methods that have both. The methods disagree on it if two put it in opposite orders, each by more than any stated margin, and it's otherwise too close to tell if one is within that margin. Signs are counted likewise. A percentage is null where the mean size is within the margin. Agreement between methods doesn't show that they're right.", "quantities": [{"quantity": "the mean energy of H(surface) + HF(g) → F(surface) + H₂(g), in eV", "methods_and_checks": ["r²SCAN+rVV10, on the lowest structures that a search on learned potentials and DFT's relaxations found. A mean or a change counts from the starting surface. RPBE, rev-vdW-DF2 and HSE06 are single points on the r²SCAN+rVV10 structures and lattice, and of those only rev-vdW-DF2 has dispersion. The cell keeps the untreated lattice, so a modified layer can be strained. Energies have no zero-point, thermal or spin–orbit terms, and none is a barrier. Against measurements, r²SCAN+rVV10 overbound atoms on metals by a mean 12% of their bonds (28% for halogens), where RPBE erred by 5%, and its shifts of levels were off by 38%. Both missed our marks. No binding energy was checked on a semiconductor."], "members": [{"member": "Ge(100)-(2×1), with one H on each dimer atom, at 3.1 per nm²", "note": "The added atoms lie on the surface, and break none of its back bonds.", "r²SCAN+rVV10": -0.36, "RPBE": -0.28, "rev-vdW-DF2": -0.37, "HSE06": -0.17}, {"member": "Si(100)-(2×1), with one H on each dimer atom, at 3.4 per nm²", "note": "The added atoms lie on the surface, and break none of its back bonds.", "r²SCAN+rVV10": -1.01, "RPBE": -0.84, "rev-vdW-DF2": -0.97, "HSE06": -0.82}, {"member": "Si₀.₅Ge₀.₅(100)-(2×1), with one H on each dimer atom, at 3.3 per nm²", "note": "The added atoms lie on the surface, and break none of its back bonds.", "r²SCAN+rVV10": -1.03, "RPBE": -0.86, "rev-vdW-DF2": -0.99, "HSE06": -0.84}, {"member": "diamond(100)-(2×1), with one H on each dimer atom, at 7.9 per nm²", "note": "The added atoms lie on the surface, and break none of its back bonds.", "r²SCAN+rVV10": 0.72, "RPBE": 0.92, "rev-vdW-DF2": 0.71, "HSE06": 0.92}], "agreement": {"margin": 0.03, "all methods": {"on_each_member's_sign": {"agree": 4, "disagree": 0}, "on_each_pair's_order": {"agree": 5, "disagree": 0, "too_close_to_tell": 1}}, "RPBE against r²SCAN+rVV10": {"on_each_member's_sign": {"agree": 4, "disagree": 0}, "on_each_pair's_order": {"agree": 5, "disagree": 0, "too_close_to_tell": 1}, "mean_difference": 0.155, "mean_absolute_difference_as_percent_of_the_mean_size": 19.9, "mean_absolute_difference_in_changes_between_members_as_percent_of_their_mean_size": 6.1}, "rev-vdW-DF2 against r²SCAN+rVV10": {"on_each_member's_sign": {"agree": 4, "disagree": 0}, "on_each_pair's_order": {"agree": 5, "disagree": 0, "too_close_to_tell": 1}, "mean_difference": 0.015, "mean_absolute_difference_as_percent_of_the_mean_size": 3.2, "mean_absolute_difference_in_changes_between_members_as_percent_of_their_mean_size": 3.4}, "HSE06 against r²SCAN+rVV10": {"on_each_member's_sign": {"agree": 4, "disagree": 0}, "on_each_pair's_order": {"agree": 5, "disagree": 0, "too_close_to_tell": 1}, "mean_difference": 0.193, "mean_absolute_difference_as_percent_of_the_mean_size": 24.7, "mean_absolute_difference_in_changes_between_members_as_percent_of_their_mean_size": 0.5}}}, {"quantity": "the rise of the vacuum level over the slab's inside, in eV", "methods_and_checks": ["r²SCAN+rVV10, on the lowest structures that a search on learned potentials and DFT's relaxations found. A mean or a change counts from the starting surface. RPBE, rev-vdW-DF2 and HSE06 are single points on the r²SCAN+rVV10 structures and lattice, and of those only rev-vdW-DF2 has dispersion. The cell keeps the untreated lattice, so a modified layer can be strained. Energies have no zero-point, thermal or spin–orbit terms, and none is a barrier. Against measurements, r²SCAN+rVV10 overbound atoms on metals by a mean 12% of their bonds (28% for halogens), where RPBE erred by 5%, and its shifts of levels were off by 38%. Both missed our marks. No binding energy was checked on a semiconductor."], "members": [{"member": "Ge(100)-(2×1), with one H on each dimer atom, at 3.1 per nm²", "r²SCAN+rVV10": 1.19, "RPBE": 1.11, "rev-vdW-DF2": 1.13, "HSE06": 1.25}, {"member": "Si(100)-(2×1), with one H on each dimer atom, at 3.4 per nm²", "r²SCAN+rVV10": 0.77, "RPBE": 0.73, "rev-vdW-DF2": 0.75, "HSE06": 0.83}, {"member": "Si₀.₅Ge₀.₅(100)-(2×1), with one H on each dimer atom, at 3.3 per nm²", "r²SCAN+rVV10": 0.7, "RPBE": 0.66, "rev-vdW-DF2": 0.67, "HSE06": 0.76}, {"member": "diamond(100)-(2×1), with one H on each dimer atom, at 7.9 per nm²", "r²SCAN+rVV10": 2.34, "RPBE": 2.25, "rev-vdW-DF2": 2.27, "HSE06": 2.47}], "agreement": {"margin": 0.03, "all methods": {"on_each_member's_sign": {"agree": 4, "disagree": 0}, "on_each_pair's_order": {"agree": 6, "disagree": 0}}, "RPBE against r²SCAN+rVV10": {"on_each_member's_sign": {"agree": 4, "disagree": 0}, "on_each_pair's_order": {"agree": 6, "disagree": 0}, "mean_difference": -0.0625, "mean_absolute_difference_as_percent_of_the_mean_size": 5.0, "mean_absolute_difference_in_changes_between_members_as_percent_of_their_mean_size": 3.6}, "rev-vdW-DF2 against r²SCAN+rVV10": {"on_each_member's_sign": {"agree": 4, "disagree": 0}, "on_each_pair's_order": {"agree": 6, "disagree": 0}, "mean_difference": -0.045, "mean_absolute_difference_as_percent_of_the_mean_size": 3.6, "mean_absolute_difference_in_changes_between_members_as_percent_of_their_mean_size": 3.4}, "HSE06 against r²SCAN+rVV10": {"on_each_member's_sign": {"agree": 4, "disagree": 0}, "on_each_pair's_order": {"agree": 6, "disagree": 0}, "mean_difference": 0.0775, "mean_absolute_difference_as_percent_of_the_mean_size": 6.2, "mean_absolute_difference_in_changes_between_members_as_percent_of_their_mean_size": 3.9}}}]}